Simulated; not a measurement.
{"property": "core-level binding energies and their shifts (XPS)", "surface": "hydroxylated MgO(111), with 13.1 bridging OH per nm²", "species": "SiCl4 (silicon tetrachloride), adsorbed whole. Its Si is bonded to 1 O of the surface. It accepts 5 hydrogen bonds. Within the slab 2 Mg–O bonds opened.", "structure_from": "r²SCAN+rVV10 in our DFT code relaxed it, after a search with a learned potential. It's the lowest structure found in which the adsorbate stays whole, and its reactions, which may lead lower, weren't searched for. In that functional it lies at -0.67 eV from the clean slab and the free adsorbate.", "series": ["Core levels after adsorption of the chlorosilanes on hydroxylated MgO(111), with 13.1 bridging OH per nm², changing the number of Cl", "Core levels after adsorption of the compounds MCl4 on hydroxylated MgO(111), with 13.1 bridging OH per nm², changing the central atom M", "Core levels after adsorption of SiCl4 on hydroxylated crystalline oxides, changing the oxide"], "slab": "The slab was cut from the bulk crystal, with 3 layers of Mg, of which the lowest is held. Both its outer planes are of OH. Here its cell has 24 H, 48 O, 36 Mg, Si and 4 Cl in all, on 0.91 nm², which makes 1.09 of the added species per nm².", "definition": "A binding energy is the energy that takes one electron out of that atom's core shell, with the other electrons relaxed and the nuclei held, as in the main line of an X-ray photoelectron spectrum (XPS). It counts from the clean face's vacuum level, with the substrate's own lines held where they are on the clean face, as spectra are aligned in practice. A measured spectrum counts from the sample's Fermi level, and so lies several eV lower, so it's the distances between the lines here, the substrate's included, that compare with one. A shift is this line less the other, so that a positive one is a higher binding energy. Its initial-state part is the change in the depth of the shell's Kohn–Sham level without a hole, and its final-state part is the rest, which is negative where the hole is better screened. Satellites, multiplets and vibrations are left out.", "method": "Plane-wave PAW DFT in VASP 6.6.1, in r²SCAN, HSE06 and PBEsol, all on that one structure, with a cutoff of 450 eV, real-space projectors, Gaussian smearing of 0.05 eV, the Γ point, and the Coulomb kernel cut off across the vacuum. The PAW files are H, O, Mg_GW, Si_GW and Cl_GW. Each energy is the difference of two self-consistent total energies, with and without the hole (ΔSCF). The hole is spherical and has no spin, and the rest of the core is frozen. The runs have no spin. The electron leaves the slab. Our own classical correction turns the thin slab, with a hole in every cell, into a thick solid with one hole. It treats the hole as a charge in a layered dielectric (after Komsa and Pasquarello, Phys. Rev. Lett. 110, 095505, 2013), whose permittivity is the slab's own answer to a field in r²SCAN. With a hole the bands' fillings are held, with few or no empty bands, so VASP's warnings of too few bands and of their order are expected. The energy is minimised until a step gains under 3 meV, or for at most 16 steps (twice, if those still gain over 30), in PBEsol from the ground state's orbitals, and then in each other functional from the last one's. That aims at the state which grows out of the ground state, though where the hole pulls an empty level down, electrons can drift into it. Charges are Bader's, from critic2, and count the hole's own. They're only a rough guide to a shift, since a hole makes its atom's basin swell, and the border between two atoms of one element moves easily. So a species' gain of Bader electrons overstates what the hole draws from the slab, most of all where its atom is bonded to the surface. A bond here is a distance within about 0.4 Å of the sum of two covalent radii.", "scale": "The calculation gives only differences, so each functional is made to match one measured line of each element, which no shift depends on: Si 2p3/2 at 107.1 eV in SiH4 gas (our estimate from the 107.3 eV that Ozaki et al., 2016 give for Si 2p, which we take for the doublet's centre); Cl 2p3/2 at 207.39 eV in HCl gas (as given by Beach, 1985); O 1s at 539.9 eV in H2O gas (as given by Ozaki et al., 2016); Mg 2p3/2 at 49.5 eV from the Fermi level in magnesium (as given by the X-Ray Data Booklet), with HSE06 made to match r²SCAN on MgCp2 gas instead. ", "known_errors": "Our lab check was on OH, water and small molecules on oxides, half of them on TiO₂. r²SCAN missed 14 measured shifts between two lines of one element in one sample by 0.30 eV on average, or 11% of their mean size (HSE06 by 0.31 eV and PBEsol by 0.29 eV), and by 1.1 at most, and had the right sign in 14 of the 14 of 0.2 eV or more. It missed 4 distances between lines of unlike elements by 0.34 eV on average, or 0.16% (HSE06 by 0.26 eV and PBEsol by 0.53 eV), and by 0.5 at most. That met our own marks. It had no case like this one, with such a species on this sort of substrate, so these values' errors may be larger. The scale of Mg is set in a metallic crystal, and carries over to other materials less well. On such scales r²SCAN's binding energies of gases were off from measurements by -0.1 to +0.1 eV for Sn, -1.2 to -0.3 eV for Ti, -1.1 to -0.3 eV for Cr, +0.3 to +0.4 eV for Fe and +0.2 to +0.9 eV for Co (at most 0.3%), and no other element was tested. A distance between such a line and another element's has that error too, and shifts between like compounds should be surer. On the molecules by which we chose the PAW files, r²SCAN's shifts differed on average from those of all-electron PySCF, whose whole core relaxes, by 0.18 eV for Si (7%; 6 molecules; 0.11 eV in the final-state part alone), 0.09 eV for Cl (3%; 7 molecules; 0.03 eV in the final-state part alone), 0.03 eV for O (2%; 8 molecules; 0.05 eV in the final-state part alone) and 0.29 eV for Mg (12%; 4 molecules; 0.07 eV in the final-state part alone). In tests on a few insulators and semiconductors, a line moved by 0.03 eV on average and 0.16 at most with the holes twice as far apart, at the same coverage (21 holes, in PBEsol); by 0.03 eV on average and 0.10 at most with a thicker slab (9 holes, in PBEsol); by 0.01 eV on average and 0.08 at most with a finer k-mesh (15 holes, in PBEsol); by 0.03 eV on average and 0.13 at most with a cutoff of 600 eV and exact projectors (9 holes, in r²SCAN). Between our thin slabs of one compound, the distance of the substrate's own lines from each other varies by up to about 0.4 eV (0.7 in SrTiO₃). No shift of a surface species from a free molecule was checked against measurements, and such a one also has the error of the face's vacuum level. The lines are for this coverage, and include the field of the species in the other cells. In three PBEsol tests outside metals, a quarter of the coverage moved a line by 0.14 to 0.37 eV, or 14 to 27% of the species' change to the vacuum level. A line also depends on its structure: bonds 0.02 Å shorter moved one molecule's Hf 4f by 0.22 eV.", "substrate": {"about": "Its own lines are of a hole on one atom near the clean slab's middle, which is only 3 Å under its outermost atoms, moved by their initial-state shifts to the mean of that element's atoms there.", "binding_energy_eV": {"Mg 2p3/2": {"r²SCAN": 51.51, "HSE06": 51.55, "PBEsol": 51.35}, "O 1s": {"r²SCAN": 532.23, "HSE06": 532.09, "PBEsol": 532.36}}, "electronic_permittivity_in_the_slab's_middle_in_r²SCAN": 2.9, "change_of_the_vacuum_level_from_the_clean_face's_in_r²SCAN_eV": 3.05}, "lines": [{"line": "Si 2p3/2", "atom": "Si1", "which_is": "Si in SiCl4, bonded to 4 Cl, and to O of the surface", "atoms_like_it_with_itself": 1, "bond_lengths_ang": {"Cl": [2.1, 2.1, 2.21, 2.29], "surface O": [1.68]}, "height_over_the_clean_face's_outermost_heavy_atom_ang": 2.5, "binding_energy_eV": {"r²SCAN": 106.33, "HSE06": 106.38, "PBEsol": 106.12}, "shifts": [{"from": "free SiCl4's Si bonded to 4 Cl", "eV": {"r²SCAN": -3.87, "HSE06": -3.9, "PBEsol": -3.87}, "initial-state_part_in_r²SCAN_eV": -2.88, "final-state_part_in_r²SCAN_eV": -0.99}], "in_r²SCAN": {"bader_charge_without_and_with_the_hole_e": [2.93, 2.33], "species'_gain_of_bader_electrons_with_the_hole": 0.25, "correction_for_the_hole's_images_already_included_eV": 3.53}}, {"line": "Cl 2p3/2", "atom": "Cl2", "which_is": "Cl in SiCl4, bonded to Si", "atoms_like_it_with_itself": 2, "bond_lengths_ang": {"Si": [2.29]}, "hydrogen_bonds": ["accepted from O, 2.31 Å from the H", "accepted from O, 2.26 Å from the H"], "height_over_the_clean_face's_outermost_heavy_atom_ang": 2.8, "binding_energy_eV": {"r²SCAN": 201.43, "HSE06": 201.37, "PBEsol": 201.52}, "shifts": [{"from": "free SiCl4's Cl bonded to Si", "eV": {"r²SCAN": -5.29, "HSE06": -5.35, "PBEsol": -5.17}, "initial-state_part_in_r²SCAN_eV": -4.1, "final-state_part_in_r²SCAN_eV": -1.19}], "in_r²SCAN": {"bader_charge_without_and_with_the_hole_e": [-0.74, 0.0], "species'_gain_of_bader_electrons_with_the_hole": 0.13, "range_of_the_like_atoms'_initial-state_shifts_from_this_one_eV": [0.0, 0.22], "correction_for_the_hole's_images_already_included_eV": 3.54}}, {"line": "Cl 2p3/2", "atom": "Cl3", "which_is": "Cl in SiCl4, bonded to Si", "atoms_like_it_with_itself": 2, "bond_lengths_ang": {"Si": [2.1]}, "height_over_the_clean_face's_outermost_heavy_atom_ang": 3.5, "binding_energy_eV": {"r²SCAN": 202.28, "HSE06": 202.24, "PBEsol": 202.31}, "shifts": [{"from": "free SiCl4's Cl bonded to Si", "eV": {"r²SCAN": -4.44, "HSE06": -4.48, "PBEsol": -4.39}, "initial-state_part_in_r²SCAN_eV": -3.43, "final-state_part_in_r²SCAN_eV": -1.01}], "in_r²SCAN": {"bader_charge_without_and_with_the_hole_e": [-0.74, 0.01], "species'_gain_of_bader_electrons_with_the_hole": 0.12, "range_of_the_like_atoms'_initial-state_shifts_from_this_one_eV": [0.0, 0.11], "correction_for_the_hole's_images_already_included_eV": 3.62}}, {"line": "O 1s", "atom": "O4", "which_is": "surface O bonded to H, and to Si of the species", "atoms_like_it_with_itself": 1, "bond_lengths_ang": {"H": [1.0], "species Si": [1.68]}, "hydrogen_bonds": ["donated to O, 1.75 Å from the H"], "height_over_the_clean_face's_outermost_heavy_atom_ang": 0.8, "binding_energy_eV": {"r²SCAN": 535.37, "HSE06": 535.28, "PBEsol": 535.29}, "shifts": [{"from": "the substrate's own line", "eV": {"r²SCAN": 3.14, "HSE06": 3.2, "PBEsol": 2.93}, "initial-state_part_in_r²SCAN_eV": 2.83, "final-state_part_in_r²SCAN_eV": 0.31}], "in_r²SCAN": {"bader_charge_without_and_with_the_hole_e": [-1.53, -0.94], "correction_for_the_hole's_images_already_included_eV": 3.36}}, {"line": "Mg 2p3/2", "atom": "Mg5", "which_is": "surface Mg bonded to 5 O", "atoms_like_it_with_itself": 2, "bond_lengths_ang": {"O": [1.97, 1.97, 2.02, 2.07, 2.08]}, "height_over_the_clean_face's_outermost_heavy_atom_ang": -1.1, "binding_energy_eV": {"r²SCAN": 51.83, "HSE06": 51.89, "PBEsol": 51.65}, "shifts": [{"from": "the substrate's own line", "eV": {"r²SCAN": 0.31, "HSE06": 0.34, "PBEsol": 0.3}, "initial-state_part_in_r²SCAN_eV": 0.19, "final-state_part_in_r²SCAN_eV": 0.12}], "in_r²SCAN": {"bader_charge_without_and_with_the_hole_e": [1.66, 2.29], "range_of_the_like_atoms'_initial-state_shifts_from_this_one_eV": [0.0, 0.05], "correction_for_the_hole's_images_already_included_eV": 3.12}}], "agreement_of_the_functionals": {"shifts_whose_sign_they_agree_on": 5, "shifts_whose_sign_they_disagree_on": 0, "their_mean_span": "0.12 eV, or 4% of the shifts' mean size"}, "clean_face's_top_atoms'_binding_energies_in_r²SCAN_eV": ["O bonded to H and 3 Mg, 0.0 Å deep: 534.41", "Mg bonded to 6 O, 1.1 Å deep: 51.65", "O bonded to 6 Mg, 2.3 Å deep: 532.23"], "structure": {"about": "In Å, with z along the outward normal. The atoms with lines are numbered, and the rest of the species and the slab's nearest atoms follow.", "cell_ang": [[10.276, 0.0, 0.0], [-5.138, 8.899, 0.0], [0.0, 0.0, 22.0]], "atoms": ["Si1 0.00 0.00 0.00", "Cl2 1.14 1.97 0.25", "Cl3 1.61 -0.93 0.97", "O4 0.21 -0.04 -1.67", "Mg5 -1.89 -0.06 -3.63", "Cl -1.15 -1.88 0.18", "Cl -1.70 1.04 0.67", "H 1.11 0.35 -1.84", "O -2.63 -1.52 -2.54", "O -2.62 1.39 -2.52", "O -3.54 -0.06 -4.81", "O -0.93 -1.51 -4.76", "O -0.94 1.39 -4.77", "H 2.42 1.68 -1.59", "H -2.52 -1.54 -1.59", "H -0.18 -2.91 -1.59", "H 0.04 2.81 -1.60", "H -2.57 1.35 -1.57", "Mg 0.79 -1.62 -3.59", "Mg 0.78 1.53 -3.70", "O 2.37 1.36 -2.50", "H 2.43 -1.61 -1.56", "O 2.46 -1.54 -2.51", "Mg -4.38 -1.55 -3.53", "Mg -4.37 1.42 -3.53", "Mg -2.68 -1.55 -6.00", "Mg -2.68 1.43 -6.00", "Mg -0.10 -0.07 -6.00", "Mg -1.82 2.91 -3.53", "Mg -1.81 -3.04 -3.55", "O -0.09 2.88 -2.55"]}, "run_times": ["the ground state of a slab in VASP, in PBEsol and then r²SCAN and then HSE06, with its answer to a field (113 atoms): 551 s on 16 vCPUs (AMD EPYC).", "a core hole of a slab in VASP, in PBEsol and then r²SCAN and then HSE06, 5 runs (113 atoms): 268 to 499 s each on 16 vCPUs (AMD EPYC, Intel Xeon)."]}